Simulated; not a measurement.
{"formula": "Cu3AsO4", "space_group": "P-43m", "property": "plasma frequency and Fermi velocity", "method": {"name": "r²SCAN", "program": "The DFT code and BoltzTraP2 26.3.1", "known_error": "In our tests on 28 metals, its plasma frequencies missed the measured ones by 13% in the median and were mostly too high, most of all in the magnets Fe and FeSn, at 1.7 and 2.6 times the measured."}, "notes": ["BoltzTraP2 interpolated the bands from 91 irreducible k-points. The sums over the Fermi surface are at 300 K, without spin–orbit coupling. The plasma frequency is Drude's, unscreened. All electrons are taken to have one mean free path λ, which isn't calculated. Correlations that make electrons heavier are left out.", "The remaining notes are on the crystal's structure and ground state.", "r²SCAN binds monovalent Cu in oxides too weakly against divalent Cu and the metal, by about 0.1 eV for each Cu atom in our test against measurement. So it makes Cu₂O unstable against CuO and Cu, though the real one is stable.", "r²SCAN puts Cu's and Ag's filled d levels too high, so such a compound's gap is typically 0.8 to 1.5 eV too narrow, and can close."], "values": {"plasma_frequency_eV": 1.53, "rms_fermi_velocity_1e5_m_per_s": 1.86, "resistivity_times_mean_free_path_1e-16_ohm_m2": 56.3}, "structure": {"cell": {"a": 4.577}, "sites": [["Cu", "3c", 0, 0.5, 0.5], ["As", "1a", 0, 0, 0], ["O", "4e", 0.2167, 0.2167, 0.2167]], "relaxed_in": "r²SCAN", "starting_structure": "a calculated one from the Open Quantum Materials Database"}, "ground_state": {"method": "r²SCAN", "program": "dft", "energy_above_hull_meV_per_atom": 161, "magnetic_order": "none"}, "run_times": {"this_property": ["r²SCAN single point with band energies, 2 runs (8 atoms, 500 k-points): 8 s (bands at 40 k-points) and 12 s (bands at 91 k-points) on 4 vCPUs (AMD EPYC).", "r²SCAN single point with band energies (8 atoms, 500 k-points, bands at 320 k-points): 9 s on 16 vCPUs (AMD EPYC).", "BoltzTraP2, band interpolation and Boltzmann transport, 2 runs (8 atoms, 4 bands): 4 s (40 irreducible k-points) and 4 s (91 irreducible k-points) on 4 vCPUs (AMD EPYC).", "Together these used 4.3 vCPU-minutes."]}}